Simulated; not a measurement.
{"formula": "FePdCl5", "space_group": "C2/c", "property": "electric field gradients and quadrupole couplings", "method": {"name": "r²SCAN+U+rVV10 (U = 2.5 eV on Fe)", "program": "dft", "known_error": "In our tests on 74 crystals, none a known magnet or with a U, 83 quadrupole couplings lay typically 10% from the measured ones, but small ones can be far off, and in four salts with nearly degenerate d orbitals Fe's Mössbauer splittings were mostly 1.6 to 3 times too large."}, "notes": ["The gradients are for atoms at rest. Vzz is the tensor's principal value of largest size. A coupling is the size of eQVzz/h, for the isotope's tabulated quadrupole moment Q (Stone, IAEA, INDC(NDS)-0833, 2021). A site's number counts its element's sites in the structure's order.", "The gradients are those of the magnetic state, whose order, uneven filling of the orbitals or slight distortion can give a site a gradient or an asymmetry that the structure's symmetry forbids. Where it makes a site's atoms differ, the largest is given. An NQR line leaves out the hyperfine field of that order, which would split it.", "The remaining notes are on the crystal's structure and ground state.", "In our tests on five chlorides and bromides, the gap in r²SCAN with a U was up to 1.5 eV too narrow.", "r²SCAN+U+rVV10 can choose the wrong magnetic order, or give one to a crystal that really has none."], "caution": "Some of these results are doubtful; see the notes after them.", "values": {"sites": {"Fe": {"Vzz_1e21_V_per_m2": 8.18, "asymmetry": 0.46}, "Pd": {"Vzz_1e21_V_per_m2": null}, "Cl1": {"Vzz_1e21_V_per_m2": -22.2, "asymmetry": 0.83, "Vzz_axis": "at 90° to its shortest bond (to Pd)", "isotope": "35Cl", "quadrupole_coupling_size_MHz": 43.8, "highest_NQR_line_MHz": 24.3}, "Cl2": {"Vzz_1e21_V_per_m2": 9.61, "asymmetry": 0.08, "Vzz_axis": "towards a neighbouring Fe", "isotope": "35Cl", "quadrupole_coupling_size_MHz": 19.0, "highest_NQR_line_MHz": 9.5}, "Cl3": {"Vzz_1e21_V_per_m2": 16.2, "asymmetry": 0.81, "Vzz_axis": "at 41° to its shortest bond (to Fe)", "isotope": "35Cl", "quadrupole_coupling_size_MHz": 32.1, "highest_NQR_line_MHz": 17.7}}}, "structure": {"cell": {"a": 8.591, "b": 11.45, "c": 8.282, "beta": 116.08}, "sites": [["Fe", "4e", 0, 0.3959, 0.25], ["Pd", "4a", 0, 0, 0], ["Cl", "4e", 0, 0.9076, 0.25], ["Cl", "8f", 0.0114, 0.2871, 0.4667], ["Cl", "8f", 0.2081, 0.461, 0.8398]], "relaxed_in": "r²SCAN+U+rVV10 (U = 2.5 eV on Fe)", "starting_structure": "a calculated one from the Alexandria database"}, "ground_state": {"method": "r²SCAN+U+rVV10", "program": "dft", "energy_above_hull_meV_per_atom": 107, "magnetic_order": "antiferromagnetic"}, "notes_on_the_results": {"notes": ["In 10²¹ V/m², Vzz comes out as −19.5 (asymmetry 0.28) at Pd. That isn't given as a value, since it's what is left of large parts that cancel, on which our codes have disagreed.", "By Löwdin's projections, Cl1's p orbital along the axis of Vzz holds 1.99 electrons, and the two across it 1.66 each on average; Cl2's p orbital along the axis of Vzz holds 1.73 electrons, and the two across it 1.89 each on average; Cl3's p orbital along the axis of Vzz holds 1.64 electrons, and the two across it 1.89 each on average. These counts move charge from anions to cations, so they compare only between sites with like neighbours, and to about 0.03 electron. In our tests such counts followed large changes of a gradient, but not always those of about 10%.", "Where the asymmetry is near 1, Vzz's sign and axis say little."]}, "run_times": {"this_property": ["r²SCAN+U+rVV10 single point with electric field gradients (28 atoms, 64 k-points, spin-polarised): 90 s on 16 vCPUs (Intel Xeon).", "r²SCAN+U+rVV10 single point (28 atoms, 64 k-points, spin-polarised): 93 s on 16 vCPUs (Intel Xeon).", "Together these used 49 vCPU-minutes."]}}